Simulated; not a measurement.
{"formula": "RbNa2Te2", "space_group": "P2_1/m", "property": "optical response and colour of a metal", "method": {"name": "r²SCAN+rVV10", "program": "dft", "known_error": "In our tests on 21 metals, its reflectance near 633 nm missed the measured one by 4 percentage points in the median, but by 19 to 28 in copper, TiN and AuAl₂, and in an earlier test by 38 in VN."}, "notes": ["The spectrum is that of independent particles, without local fields or spin–orbit coupling. The free electrons' damping isn't calculated, but taken as 0.1 eV. The transitions between bands are smeared by 0.1 eV, and their lifetimes, which would smooth peaks and dips, are left out.", "A reflectance is a flat surface's at normal incidence, and the colour is that of its mirror reflection in daylight. They and ε are means over polarisations. The film is free-standing and has that mean ε, and the sunlight is AM1.5G. The sphere is far smaller than the wavelength, and a value for a range is a mean over photon energy.", "The lowest plasmon is taken as the first energy at which ε₁ rises through zero with an ε₂ under 2, or under 5 if that zero is sharp. The strongest peak of energy loss can lie far higher."], "caution": "Some of these results are doubtful; see the notes after them.", "structure": {"cell": {"a": 5.235, "b": 5.593, "c": 12.319, "beta": 95.6}, "sites": [["Rb", "2e", 0.2052, 0.25, 0.2731], ["Na", "2e", 0.3562, 0.25, 0.8746], ["Na", "2e", 0.7501, 0.25, 0.4978], ["Te", "2e", 0.28, 0.25, 0.6295], ["Te", "2e", 0.8951, 0.25, 0.0015]], "relaxed_in": "r²SCAN+rVV10", "starting_structure": "a calculated one from the Alexandria database"}, "values": {"unscreened_plasma_energy_of_free_electrons_eV": 2.16, "least_unscreened_plasma_energy_over_polarisations_eV": 0.02, "polarisation_of_plasmon_and_onset": "in the direction in which the crystal conducts best", "lowest_plasmon_eV": 1.5, "interband_onset_eV": 2.47, "width_of_clear_window_above_plasmon_eV": 0.97, "reflectance_percent": {"450 nm": 21, "550 nm": 16, "633 nm": 13, "650 nm": 12}, "permittivity_at_633_nm": {"ε1": 4.4, "ε2": 0.2}, "interband_ε2": {"0.5 eV": 0.06, "0.75 eV": 0.07, "1 eV": 0.08, "1.25 eV": 0.08, "1.5 eV": 0.09, "2 eV": 0.15, "3 eV": 2.7, "5 eV": 6.7}, "colour_CIELAB": {"L*": 46, "a*": -2, "b*": -10, "C*": 11}, "sunlight_absorbed_by_an_opaque_piece_percent": 77, "daylight_through_a_10_nm_film_percent": 91, "width_of_hyperbolic_range_eV": 1.15, "absorption_of_a_small_sphere_in_water_um2_per_um3": {"400 to 700 nm": 2.9, "700 to 1350 nm": 9.2}, "mean_interband_ε2_from_800_to_2500_nm": 0.08}, "ground_state": {"method": "r²SCAN+rVV10", "program": "dft", "energy_above_hull_meV_per_atom": 62, "magnetic_order": "none"}, "notes_on_the_results": {"notes": ["The free electrons' plasma energy is 2.16 eV (3.7 along b, 0.5 along a and 0.0 perpendicular to the ab plane). The plasmon is given for light polarised in the direction in which the crystal conducts best. With the transitions between bands, the lowest plasmon lies at 1.50 eV, where that polarisation's ε₁ rises through zero and ε₂, with the free electrons' part, is 0.41.", "Up to 8 eV, the mean ε₂ of the transitions between bands has local peaks of 4.3 at 3.3 eV and 8.1 at 4.7 eV. For light polarised in the direction in which the crystal conducts best, the ε₂ of the transitions between bands first reaches 1 at 2.47 eV. It stays under 1 from the plasmon up to 2.47 eV, which is a clear window of 0.97 eV.", "At 633 nm, depending on the polarisation, the reflectance runs from 9 to 15%, a contrast of 6 points.", "Between 0.5 and 5 eV, a small sphere of it in water absorbs with its most prominent peak at 1.21 eV, where its cross-section for each volume is 56 μm² per μm³ and ε is −3.5 + 0.78i for the polarisation that absorbs most. The sphere's plasmon needs ε₁ near −3.5 and a small ε₂.", "From 0.3 eV, the lowest energy that is looked at, to 1.45 eV the crystal is hyperbolic: ε₁ is negative for one polarisation and positive for another, and in both larger in size than ε₂. The loss matters least at 0.89 eV, where ε is −12 + 1.9i along b and 4.4 + 0.03i at 16° from c. Its upper end is set by the negative ε₁, and just beyond it ε is −0.38 + 0.45i along b.", "Its free electrons move almost only along one direction. Such a metal often opens a gap by a Peierls distortion, which needs a larger cell or less symmetry than the relaxation allows."]}, "run_times": {"this_property": ["r²SCAN+rVV10 single point with independent-particle optics (10 atoms, 168 k-points, 155 bands, k·p interpolation between the k-points): 74 s on 16 vCPUs (Intel Xeon)."]}}